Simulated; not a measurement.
{"material": "MgPSe₃ on GaTe", "family": "stacked monolayers of unlike semiconductors", "design": {"first": "GaTe", "second": "MgPSe3"}, "what": "The band offsets of one monolayer on another. The barrier for an electron is the second sheet's conduction edge less the first's, and for a hole the first's valence edge less the second's. Where a sheet's two faces are of different elements, the one named last faces the other sheet. A polar sheet's free structure may be given either way up. No sheet's stability was tested. Structures are Cartesian, in Å.", "method": "Each free sheet is relaxed in r²SCAN+rVV10 within its structure type, after a rough relaxation in PBEsol. Its band edges against the vacuum are HSE06's, with r²SCAN's shift by spin–orbit coupling. A slightly strained common cell, relaxed in r²SCAN+rVV10, adds the dipole that joining makes. It stands for a twisted or incommensurate stack, on which the spacing and binding depend. The sheets' mixing of states and screening of each other are left out, as are excitons, and an alloy is one ordered cell. All is in VASP, without spin polarisation.", "check_against_measurements": {"summary": "No barrier for electrons was scored against a measurement in this family. Five between dichalcogenides of Mo, W or Pt were missed by 0.07 eV on average (Baranowski 2017, Li 2021, Catanzaro 2023, Zhao 2024, Zhang 2025). The one that was found for another sheet, from MoS₂ into BN, is converted from two measurements for holes that disagree (Xing 2020, Huberich 2026), and the calculation is 1.3 eV under their mean. The barrier for holes failed its check, mostly through doubtful measurements that it missed by up to 2.8 eV, as from WSe₂ into SnS₂ (Zribi 2019). It was 0.4 to 0.5 eV too small into BN from three dichalcogenides (Ulstrup 2019, Sushko 2020, Magorrian 2022), and 0.4 too large from MoSe₂ into PbI₂ (Xiao 2020). From WS₂ into GaS it is 0.97 eV, against 0.58 for stoichiometric GaS and 0.92 for a sulphur-poor film (Lu 2021). The least change below is a guess from those misses. No binding energy was checked.", "properties": {"barrier for electrons": {"bar": "unchecked", "least_change_taken_as_resolved": "0.6 eV"}}, "failed": {"barrier for holes": "an error in a change of 1.12 eV, against a bar of 0.35 and 1.07 for predicting no change, mostly through three doubtful measurements among nine"}}, "caution": "Some of these results are doubtful; see the notes after them.", "first": {"name": "GaTe", "formula": "GaTe", "structure_type": "like GaSe, with pairs of bonded cations", "edges_against_the_facing_vacuum_eV": {"r2SCAN": {"valence": -5.518, "conduction": -3.681}, "HSE06": {"valence": -5.756, "conduction": -3.521}, "HSE06_with_spin_orbit_shift": {"valence": -5.625, "conduction": -3.519}}, "edges_in_this_cell's_zone": ["0.13 Å⁻¹ from Γ", "M"], "gap_eV": 2.105, "least_direct_gap_eV": 2.52, "vacuum_rise_from_far_to_facing_side_eV": -0.0, "before_relaxing": {"symbols": ["Te", "Ga", "Ga", "Te"], "cell": [[4.004, 0.0, 0.0], [-2.002, 3.467566, 0.0], [0.0, 0.0, 18.819911]], "positions": [[0.0, 2.31171, 7.0], [0.0, 0.0, 8.189956], [0.0, 0.0, 10.629956], [0.0, 2.31171, 11.819911]]}, "relaxed": {"symbols": ["Te", "Ga", "Ga", "Te"], "cell": [[4.06497, 0.0, 0.0], [-2.032485, 3.520367, 0.0], [0.0, 0.0, 18.949462]], "positions": [[-0.0, 2.346911, 7.0], [-0.0, 0.0, 8.26209], [-0.0, 0.0, 10.687373], [-0.0, 2.346911, 11.949462]]}}, "second": {"name": "MgPSe3", "formula": "MgPSe3", "structure_type": "a honeycomb of cations around pairs of P, like FePS₃", "edges_against_the_facing_vacuum_eV": {"r2SCAN": {"valence": -6.243, "conduction": -3.747}, "HSE06": {"valence": -6.587, "conduction": -3.539}, "HSE06_with_spin_orbit_shift": {"valence": -6.573, "conduction": -3.535}}, "edges_in_this_cell's_zone": ["K", "K"], "gap_eV": 3.039, "least_direct_gap_eV": 3.039, "vacuum_rise_from_far_to_facing_side_eV": -0.0, "before_relaxing": {"symbols": ["Mg", "Mg", "Se", "Se", "Se", "Se", "Se", "Se", "P", "P"], "cell": [[6.404, 0.0, 0.0], [-3.202, 5.546027, 0.0], [0.0, 0.0, 17.430287]], "positions": [[0.0, 0.0, 8.74005], [3.202, 1.848676, 8.690238], [1.034246, 1.860877, 7.0], [-1.07331, 1.883431, 10.430287], [-2.107556, 3.719905, 7.0], [-1.034246, 5.533825, 10.430287], [1.07331, 5.511272, 7.0], [2.107556, 3.674797, 10.430287], [0.0, 3.697351, 7.608513], [0.0, 3.697351, 9.821775]]}, "relaxed": {"symbols": ["Mg", "Mg", "Se", "Se", "Se", "Se", "Se", "Se", "P", "P"], "cell": [[6.390194, -0.0, 0.0], [-3.195097, 5.53407, 0.0], [0.0, 0.0, 17.432024]], "positions": [[0.0, 0.0, 8.762135], [3.195097, 1.84469, 8.66989], [1.029954, 1.853547, 7.0], [5.315292, 1.879497, 10.432025], [-2.104855, 3.715331, 7.0], [2.165143, -0.008857, 10.432025], [1.074901, 5.499263, 7.0], [2.104855, 3.663429, 10.432025], [0.0, 3.68938, 7.608555], [0.0, 3.68938, 9.82347]]}}, "alignment": "type II, with electrons in MgPSe₃ and holes in GaTe, 2.05 eV apart", "barriers_from_first_into_second_eV": {"electron": -0.056, "hole": 0.989}, "stack": {"principal_strains": [[0.0243, 0.0243], [-0.0226, -0.0226]], "spacing_A": 3.69, "rigid_binding_meV_per_A2": 11.64, "rise_of_second_sheet_by_the_dipole_eV": -0.04, "before_relaxing": {"symbols": ["Te", "Ga", "Ga", "Te", "Te", "Ga", "Ga", "Te", "Te", "Ga", "Ga", "Te", "Te", "Ga", "Ga", "Te", "Te", "Ga", "Ga", "Te", "Te", "Ga", "Ga", "Te", "Te", "Ga", "Ga", "Te", "Te", "Ga", "Ga", "Te", "Te", "Ga", "Ga", "Te", "Mg", "Mg", "Se", "Se", "Se", "Se", "Se", "Se", "P", "P", "Mg", "Mg", "Se", "Se", "Se", "Se", "Se", "Se", "P", "P", "Mg", "Mg", "Se", "Se", "Se", "Se", "Se", "Se", "P", "P", "Mg", "Mg", "Se", "Se", "Se", "Se", "Se", "Se", "P", "P"], "cell": [[12.491079, 0.0, 0.0], [-6.245539, 10.817592, 0.0], [0.0, 0.0, 25.810487]], "positions": [[0.0, 2.403909, 7.0], [0.0, 0.0, 8.26209], [0.0, 0.0, 10.687373], [0.0, 2.403909, 11.949462], [-2.081846, 6.009773, 7.0], [-2.081846, 3.605864, 8.26209], [-2.081846, 3.605864, 10.687373], [-2.081846, 6.009773, 11.949462], [-4.163693, 9.615637, 7.0], [-4.163693, 7.211728, 8.26209], [-4.163693, 7.211728, 10.687373], [-4.163693, 9.615637, 11.949462], [4.163693, 2.403909, 7.0], [4.163693, 0.0, 8.26209], [4.163693, 0.0, 10.687373], [4.163693, 2.403909, 11.949462], [2.081847, 6.009773, 7.0], [2.081847, 3.605864, 8.26209], [2.081847, 3.605864, 10.687373], [2.081847, 6.009773, 11.949462], [0.0, 9.615637, 7.0], [0.0, 7.211728, 8.26209], [0.0, 7.211728, 10.687373], [0.0, 9.615637, 11.949462], [8.327386, 2.403909, 7.0], [8.327386, 0.0, 8.26209], [8.327386, 0.0, 10.687373], [8.327386, 2.403909, 11.949462], [6.24554, 6.009773, 7.0], [6.24554, 3.605864, 8.26209], [6.24554, 3.605864, 10.687373], [6.24554, 6.009773, 11.949462], [4.163693, 9.615637, 7.0], [4.163693, 7.211728, 8.26209], [4.163693, 7.211728, 10.687373], [4.163693, 9.615637, 11.949462], [-2.81277, 5.578796, 17.048352], [9.67831, 1.972932, 17.140597], [-1.747208, 3.801227, 18.810487], [2.426131, 10.978936, 15.378462], [1.360569, 5.544776, 18.810487], [8.612748, 3.750501, 15.378462], [1.316639, 1.981588, 18.810487], [-0.740569, 2.006952, 15.378462], [0.31, 3.775864, 18.201932], [0.31, 3.775864, 15.987017], [3.43277, 5.578796, 17.048352], [3.43277, 1.972932, 17.140597], [4.498332, 3.801227, 18.810487], [-3.819408, 10.978936, 15.378462], [7.606109, 5.544776, 18.810487], [2.367208, 3.750501, 15.378462], [7.562179, 1.981588, 18.810487], [5.504971, 2.006952, 15.378462], [6.55554, 3.775864, 18.201932], [6.55554, 3.775864, 15.987017], [0.31, 0.17, 17.048352], [6.55554, 7.381728, 17.140597], [-4.869977, 9.210023, 18.810487], [5.548901, 5.57014, 15.378462], [-1.7622, 10.953572, 18.810487], [5.489978, 9.159297, 15.378462], [-1.80613, 7.390384, 18.810487], [-3.863339, 7.415748, 15.378462], [-2.81277, 9.18466, 18.201932], [-2.81277, 9.18466, 15.987017], [6.55554, 0.17, 17.048352], [0.31, 7.381728, 17.140597], [1.375562, 9.210023, 18.810487], [-0.696639, 5.57014, 15.378462], [4.483339, 10.953572, 18.810487], [-0.755562, 9.159297, 15.378462], [4.439409, 7.390384, 18.810487], [2.382201, 7.415748, 15.378462], [3.43277, 9.18466, 18.201932], [3.43277, 9.18466, 15.987017]]}, "relaxed": {"symbols": ["Te", "Ga", "Ga", "Te", "Te", "Ga", "Ga", "Te", "Te", "Ga", "Ga", "Te", "Te", "Ga", "Ga", "Te", "Te", "Ga", "Ga", "Te", "Te", "Ga", "Ga", "Te", "Te", "Ga", "Ga", "Te", "Te", "Ga", "Ga", "Te", "Te", "Ga", "Ga", "Te", "Mg", "Mg", "Se", "Se", "Se", "Se", "Se", "Se", "P", "P", "Mg", "Mg", "Se", "Se", "Se", "Se", "Se", "Se", "P", "P", "Mg", "Mg", "Se", "Se", "Se", "Se", "Se", "Se", "P", "P", "Mg", "Mg", "Se", "Se", "Se", "Se", "Se", "Se", "P", "P"], "cell": [[12.491079, 0.0, 0.0], [-6.245539, 10.817592, 0.0], [0.0, 0.0, 26.047356]], "positions": [[-0.001097, 2.403411, 7.003368], [-0.000784, -0.001755, 8.22096], [-0.000415, -0.003129, 10.659081], [0.010389, 2.408878, 11.867053], [-2.08135, 6.007596, 7.0], [-2.085256, 3.605982, 8.22441], [-2.084761, 3.606713, 10.662727], [-2.090199, 6.012177, 11.884633], [-4.16324, 9.614792, 7.001714], [8.328015, 7.208192, 8.222908], [8.329377, 7.209469, 10.653786], [-4.165648, 9.604573, 11.880176], [4.165141, 2.402378, 7.001492], [4.164973, -8.2e-05, 8.224618], [4.163027, -0.000335, 10.663108], [4.153851, 2.405291, 11.883313], [2.081122, 6.009314, 7.000068], [2.084227, 3.606356, 8.223263], [2.085212, 3.606943, 10.654144], [2.079804, 6.000024, 11.884713], [-0.001148, 9.613792, 7.001675], [-0.000732, 7.209807, 8.224632], [-0.000434, 7.208737, 10.663019], [0.011078, 9.619991, 11.87141], [8.325605, 2.404094, 7.001155], [8.325754, 0.000109, 8.223131], [8.326793, 0.000362, 10.653587], [8.326354, 2.391957, 11.882694], [6.244549, 6.006615, 7.002711], [6.245022, 3.604122, 8.229812], [6.244791, 3.602592, 10.668701], [6.254944, 6.015859, 11.869292], [4.163101, 9.612949, 7.001248], [4.162513, 7.207921, 8.224207], [4.160594, 7.210016, 10.66212], [4.153975, 9.617437, 11.8792], [-2.81078, 5.587868, 17.274881], [9.678922, 1.981302, 17.356101], [-1.776255, 3.803481, 19.044781], [8.65467, 0.189805, 15.555327], [1.373624, 5.571266, 19.041206], [8.648369, 3.768246, 15.571922], [1.335059, 1.953954, 19.047079], [-0.770649, 1.971313, 15.590638], [0.311307, 3.772294, 18.412983], [0.311045, 3.771099, 16.18908], [3.433883, 5.586699, 17.275371], [3.434898, 1.980665, 17.35414], [4.467909, 3.798854, 19.044331], [2.414702, 0.201166, 15.574105], [7.617757, 5.571522, 19.044475], [2.398196, 3.74723, 15.554499], [7.580938, 1.952827, 19.046348], [5.49909, 1.973758, 15.56681], [6.557165, 3.773011, 18.415562], [6.557631, 3.774367, 16.193177], [0.312231, 0.178253, 17.277037], [6.557251, 7.389587, 17.355634], [-4.901751, 9.209791, 19.047356], [5.520031, 5.593287, 15.586563], [4.49531, 0.160962, 19.042614], [5.53403, 9.157879, 15.572996], [-1.790329, 7.362074, 19.04323], [-3.881873, 7.386307, 15.556294], [-2.815477, 9.182584, 18.413451], [-2.819656, 9.184034, 16.189753], [6.558102, 0.178187, 17.27508], [0.311747, 7.389033, 17.353878], [1.34624, 9.209945, 19.041226], [-0.707347, 5.593805, 15.561282], [10.740073, 0.162214, 19.045539], [-0.729497, 9.156835, 15.575529], [4.454978, 7.362709, 19.044586], [2.368583, 7.393458, 15.555961], [3.434933, 9.183934, 18.411004], [3.43707, 9.18764, 16.185292]]}}, "notes_on_the_results": {"warnings": ["One barrier is too near zero for this method to settle the type of alignment."]}, "run_times": ["r²SCAN+rVV10 relaxation of a free sheet in VASP, on 8×8 k-points (4 atoms): 214 s on 16 vCPUs (AMD EPYC).", "r²SCAN and HSE06 bands of a free sheet in VASP, on 12×12 k-points (4 atoms): 243 s on 16 vCPUs (AMD EPYC).", "r²SCAN bands of a free sheet with spin–orbit coupling in VASP, on 24×24 k-points (4 atoms): 736 s on 16 vCPUs (AMD EPYC).", "r²SCAN+rVV10 relaxation of a free sheet in VASP, on 5×5 k-points (10 atoms): 981 s on 16 vCPUs (AMD EPYC).", "r²SCAN and HSE06 bands of a free sheet in VASP, on 6×6 k-points (10 atoms): 376 s on 60 vCPUs (AMD EPYC).", "r²SCAN bands of a free sheet with spin–orbit coupling in VASP, on 6×6 k-points (10 atoms): 113 s on 60 vCPUs (AMD EPYC).", "r²SCAN+rVV10 search for the stack's spacing in VASP, on 2×2 k-points (76 atoms): 876 s on 60 vCPUs (Intel Xeon).", "r²SCAN+rVV10 relaxation of the stack in VASP, on 2×2 k-points (76 atoms): 1,387 s on 60 vCPUs (Intel Xeon).", "r²SCAN+rVV10 energy and dipole of the stack in VASP, on 2×2 k-points (76 atoms): 1,324 s on 60 vCPUs (AMD EPYC).", "r²SCAN+rVV10 energy and dipole of the stack's lower sheet in VASP, on 2×2 k-points (36 atoms): 549 s on 60 vCPUs (AMD EPYC).", "r²SCAN+rVV10 energy and dipole of the stack's upper sheet in VASP, on 2×2 k-points (40 atoms): 286 s on 60 vCPUs (Intel Xeon)."]}